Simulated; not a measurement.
{"layers_of": "PF3", "formula": "PF3", "series": "Only the coverage changes.", "face": "RuAl(110)", "about": "Part of a network of reactions for the thermal atomic layer deposition of RuAl on itself. The slab was cut from the crystal at rev-vdW-DF2's lattice (a = 2.993 Å), and is 6.3 Å thick, with its lowest 50% of atoms held and Al and Ru outermost. In rev-vdW-DF2 its surface energy is 42% above that of the lowest face that was tried, (100), at chemical potentials midway between those of the film's equilibria with its two neighbouring solids. In rev-vdW-DF2's tests of this slab with Cl, CO and an adatom, a finer k-mesh than the energies' moved an energy of adsorption by up to 0.007 eV (0.4%), a wider cell (where the site was the same) by 0.01 eV (0.6%), and more held layers by 0.05 eV (2.7%), where the percentages are of those energies' mean size. The clean slab has no moment in rev-vdW-DF2, but r²SCAN+rVV10 has a magnetic state that is 1 meV an atom lower, which isn't used.", "method": "Plane-wave PAW DFT in our DFT code. rev-vdW-DF2 made the structures and vibrations, from starts that learned potentials proposed, and r²SCAN+rVV10, optB88-vdW and RPBE are single points on those structures. optB88-vdW is close kin to rev-vdW-DF2, so their agreement shows little. RPBE has no dispersion, so it binds large fragments too weakly, to the slab and to each other. A star marks what is adsorbed. Energies are electronic, with no zero-point energy unless they say so. PET-MAD ran with D3 dispersion. The slab is Al32Ru32, with its lowest 32 atoms held, in a cell of 1.01 nm² by 22.5 Å, with a dipole correction. Its k-mesh is 2×2 shifted for structures and 3×3 for energies, which are extrapolated from a Gaussian smearing of 0.2 eV. Each energy had a search for lower electronic states. rev-vdW-DF2's also tested for a magnet, and the other methods have spin only where it found one. Each layer is the lowest that was found with every copy whole and touching the slab, and with no atom of the slab over about 1.8 Å from its site. It has to repeat with the cell, so an order that doesn't fit is missed. Copies may not come within bonding distance, of about 1.25 single bonds, except by metal, Si or B atoms, or as bare P. Nothing here tests a layer against breaking up, or against a compound of the film.", "known_errors": ["Against 9 binding energies of H, O and small molecules on Ru, Rh and Ir, derived from measurements, the mean absolute error was 0.33 eV (29% of the mean size) in rev-vdW-DF2, 0.49 (43%) in r²SCAN+rVV10, 0.33 (29%) in optB88-vdW and 0.29 (25%) in RPBE. In rev-vdW-DF2, all of them were too strong. RPBE's error is mostly that of NH₃ and two alkanes, which it binds too weakly or not at all. In rev-vdW-DF2, 7 differences between them of over 0.2 eV (0.61 on average) were 25% off, and 100% had the right sign. So rev-vdW-DF2 missed our pass mark (0.2 eV and 25%, with differences under 50% off and 85% right in sign). Trends between faces are barely tested. No measured case had a halogen, a precursor or a large ligand, or was on Mo or a compound.", "Against the 7 densest layers seen in vacuum on Ru and Rh, the mean absolute error was 0.10 of a layer (17% of the mean size) in rev-vdW-DF2, 0.14 (23%) in r²SCAN+rVV10, 0.10 (17%) in optB88-vdW and 0.08 (14%) in RPBE. Ours end where one more molecule binds by under 30 kT, partly at assumed temperatures, and Cl's and Br's were 56% and 31% too dense in rev-vdW-DF2, though slow sticking may limit the measured ones. Against 2 measured falls of binding with coverage on Ru, the mean absolute error was 0.18 eV (41% of the mean size) in rev-vdW-DF2, 0.15 (34%) in r²SCAN+rVV10, 0.18 (40%) in optB88-vdW and 0.07 (16%) in RPBE. So rev-vdW-DF2 met our pass mark (20% in the layers, and 0.2 eV and 50% in the falls). No measured case was of a large ligand, or on Mo or a compound.", "For 42 random fragments and faces, a search twice as long from another seed differed by 0.010 eV a copy on average over 216 counts (4% of their mean change with coverage), and 0.24 at worst, where no atom of the slab had moved by over 0.8 Å. Where one had, it was 0.037 eV a copy on average over 69 counts (11% of their mean change with coverage), and 0.23 at worst.", "In 54 random cases with no spin in the narrower cells, VASP's r²SCAN+rVV10 gave the changes in a copy's mean energy with coverage within 0.011 eV of this program's on average (2.4% of their mean size), and 0.05 eV at worst."], "search": "At each count the learned potential PET-MAD began 80 to 96 relaxations, of ordered and random arrangements and of changes to the lowest. Another learned potential also ranked the lowest, with short anneals. DFT relaxed up to 5 of each count, and a lower one may exist.", "reaction": "PF3(g) → PF3*", "how_to_read": "A further copy's energy is the mean for those added since the row before. Structures have z from the clean slab's highest atom. Only the last listed copy vibrates, with everything else still, and it needn't be a typical one.", "clean_face_in_rev-vdW-DF2": {"sides_Å": [[10.37, 0.0], [-3.46, 9.77]], "repeats_of_its_smallest_cell": 8, "work_function_eV": 4.91, "highest_atoms_Å": "Al 6.91 6.11 -2.12; Al 1.73 6.11 -2.12; Al 5.18 3.67 -2.12; Al 8.64 1.22 -2.12; Al 0.00 3.67 -2.12; Al 3.46 1.22 -2.12; Al 3.46 8.55 -2.12; Al -1.73 8.55 -2.12; Ru 4.32 6.11 -2.13; Ru -0.86 6.11 -2.13; Ru 2.59 3.67 -2.13; Ru 6.05 1.22 -2.13; Ru 7.78 3.67 -2.13; Ru 0.86 1.22 -2.13; Ru 0.86 8.55 -2.13; Ru 6.05 8.55 -2.13; Al 5.18 7.33 0.00; Al 0.00 7.33 0.00; Al 3.46 4.89 0.00; Al 6.91 2.44 0.00; Al -1.72 4.88 0.00; Al 1.73 2.44 0.00; Al 5.18 0.00 0.00; Al 0.00 0.00 0.00; Ru 6.05 4.89 -0.03; Ru 0.87 4.89 -0.03; Ru 4.32 2.44 -0.03; Ru 7.78 0.00 -0.03; Ru -0.86 2.44 -0.03; Ru 2.59 0.00 -0.03; Ru 2.59 7.33 -0.03; Ru -2.59 7.33 -0.03"}, "layers": [{"copies": 1, "per_nm²": 1.0, "each_further_copy_eV": {"rev-vdW-DF2": -2.05, "r²SCAN+rVV10": -2.42, "optB88-vdW": -2.02, "RPBE": -1.5, "range": "0.92 eV, 46% of their mean size (0.40 eV without RPBE)", "signs": "agree"}, "in_rev-vdW-DF2": {"copies_by_their_bonds": {"P to 1 Ru": 1}, "bonds_to_the_slab_Å": {"P–Ru": "2.19"}, "mean_bader_charge_e": -0.14, "work_function_eV": 5.29, "largest_move_of_a_slab_atom_Å": 0.15, "the_last_copy's_wavenumbers_cm-1": "17 35 36 189 197 205 347 350 490 784 784 792", "structure_Å": "F 5.14 10.94 3.09; P 4.34 9.81 2.31; F 4.93 8.58 3.13; F 2.99 9.94 3.13"}}, {"copies": 2, "per_nm²": 2.0, "each_further_copy_eV": {"rev-vdW-DF2": -2.13, "r²SCAN+rVV10": -2.54, "optB88-vdW": -2.12, "RPBE": -1.54, "range": "1.00 eV, 48% of their mean size (0.42 eV without RPBE)", "signs": "agree"}, "mean_of_all_copies_eV": {"rev-vdW-DF2": -2.09, "r²SCAN+rVV10": -2.48, "optB88-vdW": -2.07, "RPBE": -1.52}, "in_rev-vdW-DF2": {"copies_by_their_bonds": {"P to 1 Ru": 2}, "bonds_to_the_slab_Å": {"P–Ru": "2.19"}, "to_the_nearest_other_copy_Å": "3.31", "mean_bader_charge_e": -0.11, "work_function_eV": 5.53, "largest_move_of_a_slab_atom_Å": 0.15, "the_last_copy's_wavenumbers_cm-1": "26 36 40 191 196 205 347 350 489 788 793 795", "structure_Å": "F 8.18 2.70 3.13; P 9.52 2.47 2.31; F 10.40 3.54 3.10; F 10.01 1.20 3.12; F 6.45 7.59 3.13; P 7.79 7.35 2.31; F 8.68 8.40 3.10; F 8.27 6.07 3.12"}}, {"copies": 3, "per_nm²": 3.0, "each_further_copy_eV": {"rev-vdW-DF2": -2.1, "r²SCAN+rVV10": -2.54, "optB88-vdW": -2.1, "RPBE": -1.41, "range": "1.13 eV, 55% of their mean size (0.44 eV without RPBE)", "signs": "agree"}, "mean_of_all_copies_eV": {"rev-vdW-DF2": -2.1, "r²SCAN+rVV10": -2.5, "optB88-vdW": -2.08, "RPBE": -1.48}, "in_rev-vdW-DF2": {"copies_by_their_bonds": {"P to 1 Ru": 3}, "bonds_to_the_slab_Å": {"P–Ru": "2.19"}, "to_the_nearest_other_copy_Å": "2.92 to 2.93", "mean_bader_charge_e": -0.11, "work_function_eV": 5.73, "largest_move_of_a_slab_atom_Å": 0.14, "the_last_copy's_wavenumbers_cm-1": "32 53 56 189 197 204 346 354 489 784 797 803", "structure_Å": "F 8.03 2.96 3.02; P 9.37 2.49 2.30; F 9.55 1.16 3.13; F 10.35 3.40 3.14; F 4.04 0.02 3.04; P 2.66 0.08 2.27; F 2.10 1.35 3.05; F 1.91 -1.01 3.14; F 1.36 6.97 3.14; P 2.68 7.23 2.29; F 3.22 8.46 3.13; F 3.56 6.12 3.02"}}, {"copies": 4, "per_nm²": 3.9, "each_further_copy_eV": {"rev-vdW-DF2": -2.05, "r²SCAN+rVV10": -2.53, "optB88-vdW": -2.07, "RPBE": -1.23, "range": "1.30 eV, 66% of their mean size (0.48 eV without RPBE)", "signs": "agree"}, "mean_of_all_copies_eV": {"rev-vdW-DF2": -2.08, "r²SCAN+rVV10": -2.51, "optB88-vdW": -2.08, "RPBE": -1.42}, "in_rev-vdW-DF2": {"copies_by_their_bonds": {"P to 1 Ru": 4}, "bonds_to_the_slab_Å": {"P–Ru": "2.19"}, "to_the_nearest_other_copy_Å": "2.83 to 2.85", "mean_bader_charge_e": -0.09, "work_function_eV": 5.86, "largest_move_of_a_slab_atom_Å": 0.18, "the_last_copy's_wavenumbers_cm-1": "37 62 65 189 195 203 346 356 488 783 803 813", "structure_Å": "F 8.38 3.37 3.07; P 9.42 2.45 2.30; F 9.11 1.13 3.12; F 10.70 2.91 3.12; F 6.71 5.64 2.79; P 7.40 6.98 2.28; F 8.62 6.95 3.29; F 6.48 7.97 3.11; F 3.80 -0.52 3.12; P 2.84 0.39 2.25; F 3.38 1.79 2.80; F 1.58 0.28 3.20; F 1.44 6.63 3.14; P 2.69 7.12 2.30; F 3.06 8.38 3.18; F 3.75 6.13 2.96"}}, {"copies": 5, "per_nm²": 4.9, "each_further_copy_eV": {"rev-vdW-DF2": -1.44, "r²SCAN+rVV10": -2.0, "optB88-vdW": -1.46, "RPBE": -0.25, "range": "1.75 eV, 136% of their mean size (0.56 eV without RPBE)", "signs": "agree"}, "mean_of_all_copies_eV": {"rev-vdW-DF2": -1.95, "r²SCAN+rVV10": -2.4, "optB88-vdW": -1.95, "RPBE": -1.19}, "in_rev-vdW-DF2": {"copies_by_their_bonds": {"P to 1 Ru": 5}, "bonds_to_the_slab_Å": {"P–Ru": "2.19 to 2.20"}, "to_the_nearest_other_copy_Å": "2.55 to 2.82", "mean_bader_charge_e": -0.1, "work_function_eV": 5.92, "largest_move_of_a_slab_atom_Å": 0.2, "structure_Å": "F 8.86 4.05 2.92; P 9.61 2.80 2.27; F 9.10 1.71 3.29; F 11.00 3.11 2.96; F 6.37 5.41 2.48; P 7.09 6.83 2.20; F 8.09 6.74 3.41; F 5.95 7.67 2.94; F 3.09 -0.99 3.19; P 2.29 0.01 2.27; F 2.54 1.31 3.14; F 0.85 -0.24 2.92; F 1.23 6.47 2.99; P 2.53 7.05 2.29; F 2.77 8.26 3.27; F 3.54 6.04 2.99; F 4.30 3.31 3.36; P 5.00 2.43 2.26; F 6.50 2.84 2.65; F 5.08 1.06 3.06"}}, {"copies": 6, "per_nm²": 5.9, "each_further_copy_eV": {"rev-vdW-DF2": -0.45, "r²SCAN+rVV10": -1.14, "optB88-vdW": -0.47, "RPBE": 1.21, "range": "2.35 eV, 287% of their mean size (0.69 eV without RPBE)", "signs": "differ, but only by RPBE's"}, "mean_of_all_copies_eV": {"rev-vdW-DF2": -1.7, "r²SCAN+rVV10": -2.19, "optB88-vdW": -1.71, "RPBE": -0.79}, "in_rev-vdW-DF2": {"copies_by_their_bonds": {"P to 1 Ru": 6}, "bonds_to_the_slab_Å": {"P–Ru": "2.19 to 2.21"}, "to_the_nearest_other_copy_Å": "2.39 to 2.45", "mean_bader_charge_e": -0.11, "work_function_eV": 5.98, "largest_move_of_a_slab_atom_Å": 0.21, "the_last_copy's_wavenumbers_cm-1": "97 123 178 194 201 207 374 396 507 780 832 853", "structure_Å": "F -1.38 7.68 3.29; P -2.48 8.07 2.25; F -2.35 9.66 2.47; F -3.70 7.92 3.24; F 4.66 2.07 3.55; P 3.84 1.76 2.24; F 3.75 0.17 2.50; F 2.45 2.08 2.91; F -0.04 2.35 3.47; P -0.31 3.17 2.16; F -1.17 4.30 2.88; F 1.08 4.00 2.26; F 2.71 5.92 3.15; P 1.95 6.96 2.25; F 1.77 8.06 3.36; F 0.48 6.36 2.47; F 6.78 3.22 2.80; P 6.18 4.59 2.26; F 4.87 4.62 3.15; F 7.02 5.49 3.24; F 8.85 0.49 3.16; P 7.73 -0.13 2.25; F 6.53 0.50 3.05; F 7.72 -1.54 2.98"}}, {"copies": 7, "per_nm²": 6.9, "each_further_copy_eV": {"rev-vdW-DF2": 1.89, "r²SCAN+rVV10": 1.2, "optB88-vdW": 1.89, "RPBE": 3.89, "range": "2.69 eV, 121% of their mean size (0.69 eV without RPBE)", "signs": "agree"}, "mean_of_all_copies_eV": {"rev-vdW-DF2": -1.19, "r²SCAN+rVV10": -1.71, "optB88-vdW": -1.19, "RPBE": -0.12}, "in_rev-vdW-DF2": {"copies_by_their_bonds": {"P to 1 Ru": 5, "P to 1 Al and 1 Ru": 1, "F to 1 Al; P to 2 Al and 1 Ru": 1}, "bonds_to_the_slab_Å": {"F–Al": "2.40", "P–Al": "2.86 to 2.95", "P–Ru": "2.18 to 2.27"}, "to_the_nearest_other_copy_Å": "2.28 to 2.36", "mean_bader_charge_e": -0.13, "work_function_eV": 6.02, "largest_move_of_a_slab_atom_Å": 0.29, "the_last_copy_is_bonded": "F to 1 Al; P to 2 Al and 1 Ru", "the_last_copy's_wavenumbers_cm-1": "125 156 210 223 236 262 385 405 499 762 771 830", "structure_Å": "F 6.80 0.28 3.46; P 8.03 0.32 2.49; F 8.59 1.68 3.05; F 8.90 -0.62 3.40; F 0.17 2.54 2.12; P 0.69 4.08 2.15; F -0.19 4.44 3.40; F 1.97 3.82 3.00; F -0.59 6.83 2.62; P -2.08 6.73 2.11; F -2.72 7.25 3.45; F -2.22 5.17 2.47; F 2.24 1.53 3.06; P 2.10 0.20 2.23; F 0.53 0.05 2.51; F 2.53 -0.69 3.45; F 4.23 3.12 3.49; P 4.78 2.33 2.25; F 6.31 2.61 2.64; F 4.63 0.95 2.97; F 3.43 7.59 3.39; P 2.29 7.37 2.33; F 1.67 6.19 3.18; F 1.33 8.45 2.91; F 3.89 5.26 2.48; P 5.42 5.42 2.07; F 5.95 5.04 3.50; F 5.46 7.00 2.35"}}], "denser_layers": "With 8 copies DFT's relaxations left no such layer: a copy rose out of contact with the slab (3 starts). Beyond 6 in the cell further copies are unbound against PF3(g) in every method, so those rows are forced packings. A real layer may saturate well before that.", "whether_the_methods_agree_on_further_copies": {"margin_eV": 0.05, "on_each_member's_sign": {"agree": 6, "disagree": 1}, "on_each_pair's_order": {"agree": 15, "disagree": 2, "too_close_to_tell": 4}}, "run_times": ["a search for a fragment's layers with the learned potential PET-MAD (96 atoms): 1,231 s on 16 vCPUs (AMD EPYC).", "anneals by molecular dynamics, and relaxations with a learned potential, and not DFT, 8 runs (68 to 96 atoms): 86 to 204 s each on one shared H100.", "relaxations with a learned potential, and not DFT, 8 runs (68 to 96 atoms): 1 to 2 s each on one shared H100.", "rev-vdW-DF2 relaxation of a slab in our DFT code, 34 runs (64 to 96 atoms): 22 to 461 s each on 16 vCPUs (AMD EPYC, Intel Xeon).", "rev-vdW-DF2 single point on a slab in our DFT code, with a search for lower electronic states, 9 runs (64 to 92 atoms): 40 to 589 s each on 16 vCPUs (AMD EPYC, Intel Xeon).", "r²SCAN+rVV10 single point on a slab in our DFT code, with a search for lower electronic states, 8 runs (64 to 92 atoms): 60 to 287 s each on 16 vCPUs (AMD EPYC, Intel Xeon).", "optB88-vdW single point on a slab in our DFT code, with a search for lower electronic states, 8 runs (64 to 92 atoms): 26 to 126 s each on 16 vCPUs (AMD EPYC, Intel Xeon).", "RPBE single point on a slab in our DFT code, with a search for lower electronic states, 8 runs (64 to 92 atoms): 20 to 96 s each on 16 vCPUs (AMD EPYC, Intel Xeon).", "rev-vdW-DF2 force constants of an adsorbate by finite differences in our DFT code, 7 runs (68 to 92 atoms): 207 to 615 s each on 16 vCPUs (AMD EPYC, Intel Xeon)."]}